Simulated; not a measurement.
{"formula": "Mg6SnO8", "space_group": "Fm-3m", "property": "point defect", "of": {"defect": "O vacancy", "site": ["O", "24e", 0.2391, 0, 0]}, "method": {"name": "HSE06 supercell at one k-point, with the atoms held where r²SCAN left them after a search in PBEsol, and corrected for its size", "program": "VASP 6.6.1, with our DFT code for the band gap and the permittivities, and pydefect 0.10.1 for the correction", "known_error": "Seven anion vacancies' levels were 0.5 eV from measured ones on average."}, "notes": ["Charges from +2 to 0 were calculated, in a supercell of 90 atoms whose images lie 10.5 Å apart. There, at one mean-value k-point, away from Γ, VASP relaxed seven defect structures with PBEsol, and then, with r²SCAN, the best at each charge that the defect held. A relaxation stops, often at its first step in the second functional, once it is predicted to gain under 4 meV more in the first or 8 meV in the second, and that gain is counted. One that runs out of steps may have up to 50 meV left. The size correction (after Kumagai and Oba) uses a static permittivity of 9.7. Of two sites it is on the one that is lowest at a charge of +2, by 0.71 eV in PBEsol. Its other charges were started only there, and on another site its levels may differ.", "VASP then ran HSE06 on three of the defect's structures and on the perfect cell, with the atoms held. Those are the states that were stable in r²SCAN or might become so, and the hybrid hasn't tested any other charge. The valence-band top is the perfect cell's highest level, moved by r²SCAN's step from its k-point to the true top, and the gap of 5.6 eV is HSE06's by our DFT code. These values leave out spin–orbit coupling, which hardly changes the ground state's gap.", "The remaining notes are on the crystal's structure and ground state.", "The gap in r²SCAN is typically 20 to 30% too narrow, by our tests."], "caution": "Some of these results are doubtful; see the notes after them.", "structure": {"cell": {"a": 8.537}, "sites": [["Mg", "24d", 0, 0.25, 0.25], ["Sn", "4a", 0, 0, 0], ["O", "8c", 0.25, 0.25, 0.25], ["O", "24e", 0.2391, 0, 0]], "relaxed_in": "r²SCAN", "starting_structure": "a guess, made by putting other elements into a known structure and scaling its cell"}, "values": {"host_band_gap_eV": 5.57, "stable_charges": [2, 1, 0], "further_charges_may_be_stable": true, "transition_levels": [{"charges": "+2/+1", "above_valence_band_eV": 2.24, "below_conduction_band_eV": 3.34}, {"charges": "+1/0", "above_valence_band_eV": 2.79, "below_conduction_band_eV": 2.78}]}, "ground_state": {"method": "r²SCAN", "program": "our DFT code", "energy_above_hull_meV_per_atom": 64, "magnetic_order": "none"}, "notes_on_the_results": {"notes": ["The perfect crystal gains by a distortion that a defect or a carrier set off in another calculation, so it is probably unstable at 0 K, and these numbers are for the undistorted form.", "As the Fermi level rises through the gap, the defect's charge goes from +2 to +1, then 0. (+2/+1) lies 2.24 eV above the valence-band top and 3.34 eV below the conduction-band bottom. (+1/0) lies 2.79 eV above the valence-band top and 2.78 eV below the conduction-band bottom. No negative state was found to be stable in the gap.", "Counting from the valence-band top, the study from r²SCAN's energies, in the same gap, has (+2/+1) at 2.19 eV; (+1/0) at 2.84 eV.", "At a charge of +2, its nearest Sn (at first 2.04 Å away) moves about 0.1 Å outwards, and its 4 nearest Mg (at first 2.14 Å away) move about 0.25 Å outwards. At a charge of +1, with one unpaired electron and 83% of the atoms' spin on one Sn and four O, its nearest Sn (at first 2.04 Å away) moves about 0.1 Å inwards, and its 4 nearest Mg (at first 2.14 Å away) move about 0.2 Å outwards. At a charge of 0, its nearest Sn (at first 2.04 Å away) moves about 0.3 Å inwards, and its 4 nearest Mg (at first 2.14 Å away) move about 0.15 Å outwards.", "No run was made at a negative charge, since the search stops where PBEsol shows no level of the defect's own for more electrons, so such a state isn't ruled out.", "HSE06 often makes so wide a gap too narrow, by a few tenths of an eV or, in the widest, by over 2 eV, so levels may lie further from one edge or both than is given, and one just inside the true gap may be missed."]}, "run_times": {"this_property": ["Our DFT code, HSE06 single point with band energies (15 atoms, 3×3×3 k-mesh, bands at 1 k-point): 12 s on 16 vCPUs (AMD EPYC).", "Our DFT code, r²SCAN single point with band energies (15 atoms, 5×5×5 k-mesh, bands at 4 k-points): 4 s on 4 vCPUs (AMD EPYC).", "Our DFT code, r²SCAN DFPT Γ-point phonons, permittivity and Born charges with their ground state (15 atoms, 4×4×4 k-mesh, further k-points of its own for the field's response): 16 s on 16 vCPUs (AMD EPYC).", "pydefect, finite-size charge corrections, 9 runs: 2 to 3 s each on 4 vCPUs (AMD EPYC), summing to 26 s.", "Its runs, timed or not, include those on the perfect crystal, and the semilocal search for the defect's structures."]}}